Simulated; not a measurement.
{"formula": "GdCd3", "space_group": "P6_3/mmc", "property": "altermagnetism and spin splitting", "method": {"name": "r²SCAN", "program": "dft", "known_error": "Its classing of a given order agreed with a second analysis for all 137 antiferromagnets in our tests, so it is as sure as the calculated order and structure."}, "notes": ["In the calculated order, spins are opposed in all of the Gd–Gd pairs at 4.57 Å and in none at 4.94 Å. The real crystal's pattern can be another.", "The remaining notes are on the crystal's structure and ground state.", "r²SCAN can choose the wrong magnetic order in a metal."], "structure": {"cell": {"a": 6.649, "c": 4.943}, "sites": [["Gd", "2c", "1/3", "2/3", 0.25], ["Cd", "6h", 0.8405, 0.681, 0.25]], "relaxed_in": "r²SCAN", "starting_structure": "a calculated one from the Materials Project"}, "values": {"is_altermagnet": false, "largest_spin_moment_within_a_sphere_μB": 7.26}, "ground_state": {"method": "r²SCAN", "program": "dft", "energy_above_hull_meV_per_atom": 0, "magnetic_order": "antiferromagnetic"}, "notes_on_the_results": {"notes": ["It isn't an altermagnet, since an inversion takes one spin's atoms to the other's, which makes the two spins' bands the same at every k-point. None of the orders that were searched is one."]}}